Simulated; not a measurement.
{"formula": "RuBr4", "space_group": "P2/m", "property": "magnetic ground state among collinear orders", "method": {"name": "r²SCAN+rVV10", "program": "dft", "known_error": "On insulators without a U in our tests, it told rightly whether a magnet has a net moment or is an antiferromagnet in 124 of 135, missed measured ordered moments by 0.4 μB on average, and gave an order to 9 of 22 that really have none. Its competing phases and elements may have used any of our builds. Put on one zero, their energies agreed within 0.13 meV per atom in nine of ten, but about one magnetic run in fifty ended in another state."}, "notes": ["The moments are spins alone, and a site's is that within a sphere whose radius is about 0.4 of its atom's shortest bond. That holds only a third to three quarters of a 4d or 5d ion's spin.", "A label such as Br1 counts that element's sites, in the structure's order.", "Without a U, the gap in r²SCAN+rVV10 of a compound with moments on an open d shell can be several times too narrow."], "caution": "Some of these results are doubtful; see the notes after them.", "structure": {"cell": {"a": 5.875, "b": 3.715, "c": 6.222, "beta": 92.31}, "sites": [["Ru", "1a", 0, 0, 0], ["Br", "2m", 0.262, 0, 0.3092], ["Br", "2n", 0.2226, 0.5, 0.8332]], "relaxed_in": "r²SCAN+rVV10", "starting_structure": "a calculated one from the Alexandria database"}, "values": {"magnetic_order": "antiferromagnetic", "kind_of_order_is_decided_in_this_method": true, "net_moment_μB_per_formula_unit": 0.0, "site_moments_μB": {"Ru": [1.2, -1.2], "Br1": [0.15, -0.15]}, "list_of_orders": [{"order": "the ground state's order (spins opposed in half of the Ru–Ru pairs at 3.73 Å, all at 5.88 Å and all at 6.23 Å)", "energy_meV_per_magnetic_atom": -17.5}, {"order": "spins opposed in half of the Ru–Ru pairs at 3.73 Å, half at 5.88 Å and all at 6.23 Å", "energy_meV_per_magnetic_atom": -15.8}, {"order": "spins opposed in half of the Ru–Ru pairs at 3.73 Å, none at 5.88 Å and all at 6.23 Å", "energy_meV_per_magnetic_atom": -14.3}, {"order": "spins opposed in all of the Ru–Ru pairs at 3.73 Å, all at 5.88 Å and all at 6.23 Å", "energy_meV_per_magnetic_atom": -11.4}, {"order": "parallel spins", "energy_meV_per_magnetic_atom": 0}]}, "ground_state": {"method": "r²SCAN+rVV10", "program": "dft", "energy_above_hull_meV_per_atom": 0}, "notes_on_the_results": {"notes": ["By their coarse meshes of k-points, the list's energies can be several meV off.", "Spins are opposed in half of the Ru–Ru pairs at 3.71 Å.", "This is the lowest state found from 17 collinear starts. The list's distances and energies, per Ru, are from rougher runs with fewer k-points, on the structure relaxed from parallel spins. With the two compared states relaxed and with the full k-points, this state lies 18.7 meV per Ru below parallel spins. The list leaves out further states, from −11.1 up.", "In its magnetic order, a distortion shifts atoms by up to 0.01 Å, which is averaged out in the structure that is given.", "The ground state leaves out spin–orbit coupling, which is strong on Ru, and can change or remove the moments, and with them the order and any gap."]}}